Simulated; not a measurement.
{"formula": "Co3Sn5Sb", "space_group": "P2/m", "property": "orbital make-up of the electronic states", "method": {"name": "r²SCAN, with Löwdin's projections of the states", "program": "our DFT code", "known_error": "In our tests on 61 crystals, our DFT code and VASP agreed within 0.05 eV on a centre and 1 point on a share nine times in ten, but another choice of orbitals often changes a share by 10 to 60% of itself, and typically moves a centre by 0.1 eV, or by 0.3 for an early metal's d and 0.7 for a metal's p."}, "notes": ["Our DFT code projects the states on free atoms' orbitals, made orthogonal by Löwdin's method, and our own script averages over energy, so counts and shares are approximate.", "A shell's centre is the mean energy of the middle 80% of its filled states, over all its element's atoms, and its marks are the means around their 10% and 90% points. Its count includes its share of the bonds, so a formally empty shell has one too.", "Energies are from the Fermi level, and states are counted down to −12 eV, or −17 for Sn 5s, Sn 5p, Sb 5s and Sb 5p. A shell may have gaps between its marks, so its centre is a mean and needn't be a level. Weight in a distant band can pull a mark far out, and the centre too.", "Densities of states are of both spins, and are converged to about 5%, except beside narrow peaks and in dips. Those at the Fermi level are averaged over about 0.1 eV, so beside a steep edge they take in its tail.", "The rest of the states lies in shells that aren't named, such as most elements' outer s, or in no orbital, as between the atoms. Most metals' empty p shells aren't projected on, so their neighbours' counts and shares take in part of that weight.", "These states are calculated without spin–orbit coupling, which would split Sb 5p and Sn 5p.", "The remaining notes are on the crystal's structure and ground state.", "r²SCAN puts the magnetic metals Cr, Fe and Co too low in energy beside many of their compounds, so one that has been made can seem unstable, most of all where that element is among its competing phases. r²SCAN puts grey tin, the reference for Sn, about 0.1 eV per atom too far below white tin, the metal (against the real difference in Mehl et al., arXiv:2010.07168). So a metal's formation energy can be about 0.1 eV too high for each Sn atom, as our fit to measured intermetallics also finds, with a wide scatter. That changes its energy above the hull only where elemental Sn is a competing phase."], "caution": "The crystal's structure or ground state is in some doubt; see the notes after the results.", "structure": {"cell": {"a": 6.027, "b": 3.526, "c": 18.118, "beta": 90.54}, "sites": [["Co", "1a", 0, 0, 0], ["Co", "1h", 0.5, 0.5, 0.5], ["Co", "2m", 0.0085, 0, 0.67], ["Co", "2n", 0.4941, 0.5, 0.8315], ["Sn", "2m", 0.2874, 0, 0.5684], ["Sn", "2m", 0.2896, 0, 0.2358], ["Sn", "2m", 0.2931, 0, 0.9051], ["Sn", "2n", 0.2098, 0.5, 0.0712], ["Sn", "2n", 0.2106, 0.5, 0.402], ["Sb", "2n", 0.2088, 0.5, 0.7363]], "relaxed_in": "r²SCAN", "starting_structure": "a calculated one from the Alexandria database"}, "values": {"filled_shells": {"Co 3d": {"electrons_per_atom": 8.1, "centre_eV": -1.81, "lower_mark_eV": -3.3, "upper_mark_eV": -0.8}, "Sn 5s": {"electrons_per_atom": 1.6, "centre_eV": -7.23, "lower_mark_eV": -9.6, "upper_mark_eV": -3.5}, "Sn 5p": {"electrons_per_atom": 2.5, "centre_eV": -3.13, "lower_mark_eV": -7.6, "upper_mark_eV": -1.0}, "Sb 5s": {"electrons_per_atom": 1.7, "centre_eV": -9.76, "lower_mark_eV": -11.5, "upper_mark_eV": -5.5}, "Sb 5p": {"electrons_per_atom": 3.2, "centre_eV": -3.51, "lower_mark_eV": -6.8, "upper_mark_eV": -1.3}}, "states_at_the_fermi_level_per_eV_per_atom": 0.45, "mean_states_per_eV_per_atom_in_ranges_from_the_fermi_level": {"−1.5 to 0 eV": 0.85, "−0.3 to 0 eV": 0.4, "0 to 0.3 eV": 0.42, "0 to 1.5 eV": 0.51}, "shares_at_the_fermi_level_percent": {"Co 3d": 57, "Sn 5p": 28, "Sb 5p": 7, "Sn 5s": 4, "Sb 5s": 1, "the rest": 3}, "states_at_the_fermi_level_per_eV_per_atom_of_its_element": {"Co 3d": 0.77, "Sn 5s": 0.034, "Sn 5p": 0.23, "Sb 5s": 0.039, "Sb 5p": 0.3}}, "ground_state": {"method": "r²SCAN", "program": "our DFT code", "energy_above_hull_meV_per_atom": 101, "magnetic_order": "antiferromagnetic", "kind_of_order_is_decided_in_this_method": false}, "notes_on_the_results": {"notes": ["Within 1.5 eV of the Fermi level the density of states, per eV and atom and averaged over about 0.1 eV, is highest (2.15) at −1.40 eV. It stays above half of that from −2.53 to −1.18 eV, which reaches beyond those 1.5 eV. Within 1.5 eV of the Fermi level it is lowest (0.37) at −0.15 eV.", "The remaining notes are on the crystal's structure and ground state.", "The magnetic order is undecided, since the lowest states are too close to rank with confidence. DFT often gives a metal weak moments that the real one lacks, so this one's may not be real."]}, "run_times": {"this_property": ["Our DFT code, r²SCAN single point with density of states (36 atoms, 90 k-points, 440-point k-mesh for the density of states, spin-polarised): 15 min on 32 vCPUs (Intel Xeon).", "Our DFT code, r²SCAN single point with density of states, 2 runs (36 atoms, 440-point k-mesh for the density of states, spin-polarised): 14 min (90 k-points) and 46 min (216 k-points) on 16 vCPUs (Intel Xeon).", "Together these used 24 vCPU-hours."]}}